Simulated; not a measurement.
{"fragment": "Ru(cyclo[CCHCHCHCHCH])", "formula": "RuC6H5", "face": "Ru(10-11)", "about": "Part of a network of reactions for the thermal atomic layer deposition of Ru on itself. The slab was cut from the crystal at rev-vdW-DF2's lattice (a = 2.711, c = 4.276 Å), and is 6.5 Å thick, with its lowest 50% of atoms held. In rev-vdW-DF2 its surface energy is 10% above that of the lowest face that was tried, (0001). In rev-vdW-DF2's tests of this slab with Cl, CO and an adatom, a finer k-mesh than the energies' moved an energy of adsorption by up to 0.02 eV (1.0%), a wider cell (where the site was the same) by 0.008 eV (0.4%), and more held layers by 0.09 eV (4.8%), where the percentages are of those energies' mean size.", "method": "Plane-wave PAW DFT. rev-vdW-DF2 made the structures and vibrations, from starts that learned potentials proposed, and r²SCAN+rVV10, optB88-vdW and RPBE are single points on those structures. optB88-vdW is close kin to rev-vdW-DF2, so their agreement shows little, and RPBE has no dispersion, so it binds large fragments too weakly. A star marks what is adsorbed. Each fragment is alone in its cell on a clean face, where a film that grows is crowded and rough. Energies are electronic, with no zero-point energy unless they say so. The slab is Ru56, with its lowest 28 atoms held, in a cell of 0.93 nm² by 25 Å, with a dipole correction. Its k-mesh is 2×2 shifted for structures and 3×3 for energies, which are extrapolated from a Gaussian smearing of 0.2 eV. Each energy had a search for lower electronic states. rev-vdW-DF2's also tested for a magnet, and the other methods have spin only where it found one. Free molecules and solids were relaxed in rev-vdW-DF2 too, in cells and meshes of their own, and each method has one cutoff for them and the slab. Atoms count as bonded within 1.22 times the sum of their covalent radii plus 0.1 Å, and hollows of different stacking aren't told apart. Wavenumbers are with the slab held still, so by the reduced mass the stretch of a bond to one of its atoms is too low, by up to about half where that atom is much the lighter.", "search": "The learned potential PET-MAD relaxed 112 starts, which were made by docking it at random sites. It then tried 96 changes to the lowest. Another learned potential relaxed 144 more starts. DFT relaxed 5 of the proposed structures.", "known_errors": ["Against 9 binding energies of H, O and small molecules on Ru, Rh and Ir, derived from measurements, the mean absolute error was 0.33 eV (29% of the mean size) in rev-vdW-DF2, 0.49 (43%) in r²SCAN+rVV10, 0.33 (29%) in optB88-vdW and 0.29 (25%) in RPBE. In rev-vdW-DF2, all of them were too strong. RPBE's error is mostly that of NH₃ and two alkanes, which it binds too weakly or not at all. In rev-vdW-DF2, 7 differences between them of over 0.2 eV (0.61 on average) were 25% off, and 100% had the right sign. So rev-vdW-DF2 missed our pass mark (0.2 eV and 25%, with differences under 50% off and 85% right in sign). Trends between faces are barely tested. No measured case had a halogen, a precursor or a large ligand, or was on Mo or a compound.", "In all 26 whole reactions that were checked against tabulated enthalpies (of metal halides, carbonyls and RuO₄), all four methods put the way from the gaseous precursor to the film too far uphill, by a mean 1.6 to 1.9 eV a molecule (47% to 57% of the mean size). Their spread doesn't show this error, and how it's shared among the steps is unknown.", "A random 75 early fragments were searched again, about three times as hard and from another seed. In rev-vdW-DF2 that found a state over 0.1 eV lower (3% of a mean formation energy) in 6 of them, by at most 0.8 eV. The larger ones among them had had about 50 to 65 starts on PET-MAD, where later ones have 112."], "first_starts_that_became_something_else_on_PET-MAD": {"Ru(CHCHCHCHCHC)*": 4, "Ru(CHCHCHCHCH)C*": 2, "Ru(CHCHCHCHCC)* + H*": 1, "Ru(cyclo[CCHCCHCHCH])* + H*": 1}, "formation_energy_eV": {"reaction": "Ru(solid) + 6 CH4(g) → Ru(cyclo[CCHCHCHCHCH])* + 9.5 H2(g)", "rev-vdW-DF2": 5.27, "r²SCAN+rVV10": 5.88, "optB88-vdW": 5.33, "RPBE": 7.47, "range": "2.20 eV, 37% of their mean size (0.61 eV without RPBE)", "signs": "agree"}, "in_rev-vdW-DF2": {"bonded": "Ru to 4 Ru; C to 1 Ru (×6)", "bonds_to_the_slab_Å": {"Ru1–Ru(s)": [2.38, 2.45, 2.69, 2.78], "C2–Ru(s)": [2.21], "C3–Ru(s)": [2.38], "C5–Ru(s)": [2.17], "C7–Ru(s)": [2.26], "C9–Ru(s)": [2.23], "C11–Ru(s)": [2.16]}, "own_bonds_Å": {"Ru1–C2": 2.03, "C2–C3": 1.45, "C3–C5": 1.45, "C5–C7": 1.43, "C7–C9": 1.46, "C2–C11": 1.46, "C9–C11": 1.43}, "bader_charge_e": -0.45, "bader_charges_e": {"Ru1": 0.13, "C2": -0.28, "C3": -0.12, "C5": -0.11, "C7": -0.1, "C9": -0.1, "C11": -0.11}, "work_function_eV": {"clean": 5.2, "with_it": 4.28}, "d_band_centre_of_the_bonded_atoms_when_clean_eV": -1.38, "largest_move_of_a_slab_atom_Å": 0.18, "wavenumbers_cm-1": "86 106 127 183 192 239 291 312 353 422 487 549 586 615 754 765 805 837 853 884 935 969 970 1093 1110 1207 1294 1325 1345 1382 1413 3040 3044 3055 3062 3071", "poses_and_their_eV_above_it_on_the_structures_mesh": [["Ru to 4 Ru; C to 1 Ru (×6)", 0.0], ["Ru to 4 Ru; C to 1 Ru (×6)", 0.06], ["Ru to 4 Ru; C to 2 Ru; C to 1 Ru (×5)", 0.35], ["Ru to 4 Ru; C to 2 Ru; C to 1 Ru (×2)", 0.53], ["Ru to 4 Ru; C to 2 Ru (×2); C to 1 Ru; H to 1 Ru", 0.76]], "structure_Å": "Ru1 0.00 0.00 1.61; C2 1.88 0.68 1.93; C3 1.99 2.12 2.02; H4 1.10 2.72 2.24; C5 3.28 2.76 2.21; H6 3.30 3.77 2.63; C7 4.47 1.98 2.14; H8 5.41 2.43 2.47; C9 4.38 0.52 2.15; H10 5.24 -0.03 2.53; C11 3.09 -0.11 2.13; H12 2.99 -1.13 2.53; Ru(s) 1.56 1.29 -0.16; Ru(s) 1.47 -1.44 -0.27; Ru(s) -1.14 1.41 0.05; Ru(s) -1.12 -1.53 0.05; Ru(s) 3.82 2.73 0.11; Ru(s) 3.84 -0.16 0.10"}, "notes_on_the_results": {"doubts": ["It has a ring that lies on the slab, and holds its Ru by only one carbon, so it's well on the way to splitting."]}, "run_times": ["a search for a fragment's poses with the learned potential PET-MAD (68 atoms): 504 s on 16 vCPUs (AMD EPYC).", "relaxations with a learned potential, and not DFT (68 atoms): 20 s on one shared H100.", "rev-vdW-DF2 relaxation of a slab, 6 runs (56 to 68 atoms): 27 to 261 s each on 16 vCPUs (AMD EPYC, Intel Xeon).", "rev-vdW-DF2 single point on a slab, with a search for lower electronic states, 3 runs (56 to 68 atoms): 19 to 386 s each on 16 vCPUs (AMD EPYC).", "r²SCAN+rVV10 single point on a slab, with a search for lower electronic states, 2 runs (56 to 68 atoms): 107 to 237 s each on 16 vCPUs (AMD EPYC, Intel Xeon).", "optB88-vdW single point on a slab, with a search for lower electronic states, 2 runs (56 to 68 atoms): 68 to 161 s each on 16 vCPUs (Intel Xeon).", "RPBE single point on a slab, with a search for lower electronic states, 2 runs (56 to 68 atoms): 29 to 50 s each on 16 vCPUs (AMD EPYC).", "rev-vdW-DF2 force constants of an adsorbate by finite differences in the DFT code, 2 runs (68 atoms): 470 to 594 s each on 16 vCPUs (AMD EPYC, Intel Xeon)."]}